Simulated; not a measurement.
{"formula": "BaMgIrO6", "space_group": "P312", "property": "band gap and magnetic moments under pressure", "method": {"name": "r²SCAN, from cells of slightly less and more volume with the shape and atoms relaxed, at 0 K", "program": "dft", "known_error": "In our tests of r²SCAN on nine mostly stiff crystals without moments, the gap's dE/d ln V was on average 1.0 eV from the measured one and its dE/dP 7 meV per GPa, though a soft crystal's error per GPa can be many times that, and those tests say nothing of a magnet's slopes."}, "notes": ["The remaining notes are on the crystal's structure and ground state.", "With spin–orbit coupling a gap in r²SCAN is usually too narrow, so it needn't be nearer the real one than the gap without.", "The magnetic orders were compared without spin–orbit coupling, which is strong on Ir, and can change which is lowest.", "r²SCAN can choose the wrong magnetic order, or give one to a crystal that really has none."], "caution": "Some of these results are doubtful; see the notes after them.", "values": {"gap_slope_with_pressure_meV_per_GPa": 11.5, "gap_slope_with_log_volume_eV": -0.78, "least_direct_gap_slope_with_log_volume_eV": -0.38, "log_moment_slope_with_log_volume": 0.09, "hydrostatic_bulk_modulus_GPa": 68.1}, "structure": {"cell": {"a": 5.275, "c": 5.582}, "sites": [["Ba", "1a", 0, 0, 0], ["Mg", "1d", "1/3", "2/3", 0.5], ["Ir", "1f", "2/3", "1/3", 0.5], ["O", "6l", 0.4047, 0.0252, 0.6942]], "relaxed_in": "r²SCAN", "starting_structure": "a calculated one from the Alexandria database"}, "ground_state": {"method": "r²SCAN", "program": "dft", "energy_above_hull_meV_per_atom": 162, "band_gap_eV": 0.15, "band_gap_with_spin_orbit_eV": 0.0, "magnetic_order": "antiferromagnetic"}, "notes_on_the_results": {"notes": ["With 1% less and more volume (steps of 0.01 in ln V), and the shape and atoms relaxed, in the same magnetic order, the pressure changes by +0.69 and −0.67 GPa, which is a bulk modulus of 68.1 GPa. Each 1% of volume changes a by 0.18% and c by 0.63%.", "The r²SCAN gap changes by +8 meV when squeezed and by −7 meV when stretched, so dE/d ln V is −0.78 eV and dE/dP is 11.5 meV per GPa.", "The least direct gap changes by +4 meV when squeezed and by −3 meV when stretched, so its dE/d ln V is −0.38 eV and its dE/dP is 5.6 meV per GPa.", "The integral of the spin density's size, which is 0.11 μB per atom, changes by −0.08% when squeezed and by +0.10% when stretched, so d ln m/d ln V is 0.09.", "A slope of under 1 eV in the volume is within the method's error, so even its sign is unsure.", "Spin–orbit coupling closes the gap in r²SCAN, so these values, which leave it out, may be far off.", "The remaining notes are on the crystal's structure and ground state.", "Without a U, the gap in r²SCAN of a compound with moments on an open d shell can be several times too narrow."]}, "run_times": {"this_property": ["r²SCAN relaxation in a fixed cell, 9 runs (18 atoms, 147 k-points, spin-polarised): from 27 s (1 step) to 96 s (6 steps) on 16 vCPUs (Intel Xeon), summing to 7.3 min.", "r²SCAN single point with band energies, 3 runs (18 atoms, 147 k-points, spin-polarised): from 76 s (bands at 145 k-points) to 3.4 min (bands at 162 k-points) on 16 vCPUs (Intel Xeon), summing to 6.3 min.", "Together these used 3.6 vCPU-hours."]}}